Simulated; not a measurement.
{"formula": "LaZrIn6", "space_group": "P4/mmm", "property": "plasma frequency and Fermi velocity", "method": {"name": "r²SCAN", "program": "The DFT code and BoltzTraP2 26.3.1", "known_error": "In our tests on 28 metals, its plasma frequencies missed the measured ones by 13% in the median and were mostly too high, most of all in the magnets Fe and FeSn, at 1.7 and 2.6 times the measured."}, "notes": ["BoltzTraP2 interpolated the bands from 4575 irreducible k-points. The sums over the Fermi surface are at 300 K, without spin–orbit coupling. The plasma frequency is Drude's, unscreened. All electrons are taken to have one mean free path λ, which isn't calculated. Correlations that make electrons heavier are left out."], "values": {"plasma_frequency_eV": 4.85, "rms_fermi_velocity_1e5_m_per_s": 7.49, "resistivity_times_mean_free_path_1e-16_ohm_m2": 17.4, "lowest_plasma_frequency_eV": 4.76, "highest_plasma_frequency_eV": 4.89, "resistivity_times_mean_free_path_along_best_axis_1e-16_ohm_m2": 16.8, "resistivity_times_mean_free_path_along_worst_axis_1e-16_ohm_m2": 18.9}, "structure": {"cell": {"a": 4.639, "c": 9.158}, "sites": [["La", "1a", 0, 0, 0], ["Zr", "1b", 0, 0, 0.5], ["In", "1c", 0.5, 0.5, 0], ["In", "1d", 0.5, 0.5, 0.5], ["In", "4i", 0, 0.5, 0.2633]], "relaxed_in": "r²SCAN", "starting_structure": "a calculated one from the Alexandria database"}, "ground_state": {"method": "r²SCAN", "program": "dft", "energy_above_hull_meV_per_atom": 22, "magnetic_order": "none"}, "notes_on_the_results": {"notes": ["The plasma frequency is 4.89 eV in the ab plane and 4.76 along c, with a root mean square of 4.85. On their own k-mesh, these sums have 0.39 states per eV and atom at the Fermi level.", "The resistivity times λ is 16.8 × 10⁻¹⁶ Ω m² in the ab plane and 18.9 along c, with a harmonic mean of 17.4."]}, "run_times": {"this_property": ["r²SCAN single point with band energies, 2 runs (8 atoms, 216 k-points): 11 s (bands at 50 k-points) and 16 s (bands at 108 k-points) on 4 vCPUs (AMD EPYC).", "r²SCAN single point with band energies, 10 runs (8 atoms, 216 k-points): from 10 s (bands at 320 k-points) to 48 s (bands at 2,287 k-points) on 16 vCPUs (AMD EPYC), summing to 3.8 min.", "BoltzTraP2, band interpolation and Boltzmann transport, 5 runs (8 atoms, 5 bands): from 10 s (664 irreducible k-points) to 28 s (1,695 irreducible k-points) on 4 vCPUs (AMD EPYC), summing to 79 s.", "BoltzTraP2, band interpolation and Boltzmann transport (8 atoms, 5 bands, 4,575 irreducible k-points): 2.1 min on 32 vCPUs (AMD EPYC).", "Together these used 2.2 vCPU-hours."]}}